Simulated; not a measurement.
{"formula": "Ru2InP", "space_group": "Pmmn", "property": "electric field gradients and quadrupole couplings", "method": {"name": "r²SCAN", "program": "dft", "known_error": "In our tests on 74 crystals, 83 quadrupole couplings of various elements lay typically 10% from the measured ones, and within 25% four times in five, though small ones can be far off."}, "notes": ["The gradients are for atoms at rest. Vzz is the tensor's principal value of largest size. A coupling is the size of eQVzz/h, for the isotope's tabulated quadrupole moment Q (Stone, IAEA, INDC(NDS)-0833, 2021).", "Spin–orbit coupling is left out, which can move the gradients at and beside In. In our tests it moved some heavy elements' by next to nothing, and Bi's in Bi₂Se₃ by over half."], "caution": "Some of these results are doubtful; see the notes after them.", "values": {"sites": {"Ru": {"Vzz_1e21_V_per_m2": 6.64, "asymmetry": 0.3, "isotope": "101Ru", "quadrupole_coupling_size_MHz": 73.8, "highest_NQR_line_MHz": 21.8}, "In": {"Vzz_1e21_V_per_m2": -15.1, "asymmetry": 0.53, "Vzz_axis": "along c", "isotope": "115In", "quadrupole_coupling_size_MHz": 282, "highest_NQR_line_MHz": 45.9}, "P": {"Vzz_1e21_V_per_m2": -1.89, "asymmetry": 0.75}}}, "structure": {"origin_choice": 2, "cell": {"a": 3.168, "b": 5.908, "c": 6.806}, "sites": [["Ru", "4e", 0.25, 0.5016, 0.1846], ["In", "2a", 0.25, 0.25, 0.5416], ["P", "2b", 0.25, 0.75, 0.9195]], "relaxed_in": "r²SCAN", "starting_structure": "a guess, made by putting other elements into another crystal's structure, and relaxing or resizing it with learned potentials"}, "ground_state": {"method": "r²SCAN", "program": "dft", "energy_above_hull_meV_per_atom": 0, "magnetic_order": "none"}, "notes_on_the_results": {"notes": ["By Löwdin's projections, In's p orbital along the axis of Vzz holds 0.82 electrons, and the two across it 0.61 each on average. These counts move charge from anions to cations, so they compare only between sites with like neighbours, and to about 0.03 electron. In our tests such counts followed large changes of a gradient, but not always those of about 10%.", "At Ru and P, a coarser mesh of k-points may change the gradient by up to a quarter, or by 0.04 × 10²¹ V/m² where it is small."]}, "run_times": {"this_property": ["r²SCAN single point with electric field gradients, 2 runs (8 atoms): 12 s (1,456 k-points) and 20 s (3,040 k-points) on 16 vCPUs (AMD EPYC).", "r²SCAN single point (8 atoms, 660 k-points): 23 s on 4 vCPUs (AMD EPYC).", "Together these used 10 vCPU-minutes."]}}